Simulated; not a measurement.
{"material": "amorphous SiO₂/largely crystalline HfO₂ with an oxide layer of 50% Al and 50% Ca, at 3.6×10¹⁴ cations/cm²", "family": "thinner and thicker dipole layers between amorphous silica and largely crystalline hafnia", "design": {"dopant": "Al", "codopant": "Ca", "share": 50, "cations": 4}, "added_cations_1e14_per_cm2": {"Al": 1.81, "Ca": 1.81}, "method": "Learned potentials made this structure. NEP89 quenched the two films, and PET-MAD relaxed them, and then, with every mass set to 25 u, melted the middle of the stack at 5000 K, held it at 3200 K for 4.5 ps, cooled it to 1400 K in 9 ps and then to 100 K, and relaxed it. r²SCAN at 500 eV (PAW, Γ point, dipole correction) then relaxed it for up to 12 steps, towards 0.12 eV/Å. Atoms tagged 0 stayed where the potentials put them, and those tagged 2 moved as one body. The undoped stacks' and crystalline oxides' values were calculated beforehand in the DFT code, with the same PAW files. A threshold shift is the vacuum step of a blank, which is the same stack with a layer of HfO₂, less this stack's. The blank's layer has as many cations as this one. What HSE06 adds to the blank is taken from a blank with eight. No cell was tested for whether bonds still join the silica to the hafnia.", "check_against_measurements": "At this dose the method failed its check. With La, Al and Y, mean shifts from the blank were 0.165 V off, where predicting no shift gives 0.166, though the three came out in the measured order. From the stack with no layer, which wasn't the check's zero, they were 0.05 V off. The measured values were interpolated or scaled from other doses, and the other elements and quantities are unchecked at this one. Measured with Al alone, in other stacks: +40 mV for each 10¹⁴/cm² (Suarez-Segovia et al., IEEE Electron Device Letters), and +0.12 V for 0.56 nm of its oxide (Zheng et al., IEEE Transactions on Electron Devices, 2022). No measured shift was compared for Ca.", "limits": "There is no silicon channel, gate metal or fixed charge, and the layer was put at the interface by hand. The potentials have no explicit long-range electrostatics. PET-MAD's energies favour large dipoles more than r²SCAN's do, so it probably exaggerates differences between layers. The slab's free faces can set its gap. The melt's height is fixed by an assumed volume for each oxide, which the added thickness mostly repeats.", "note": "This is one small glass. Its step scatters from glass to glass by 0.6 to 1.2 V, depending on the layer, so only the mean of many is a prediction. A state's shares are as the DFT code divides it among the atoms, and another division would give other shares.", "zero_of_the_shifts": "The blank only adds HfO₂ to HfO₂, which should shift nothing, yet its vacuum step lies 0.21 ± 0.05 V from that of the stack with no layer, for an unknown cause. So the zero of these shifts is unsure by about that much, and those from the blank were mostly more negative than the measured ones.", "threshold_shift_of_all_cells_V": {"mean": -0.305, "standard_error": 0.076, "cells": 128, "mean_from_the_stack_with_no_layer": -0.091}, "r2SCAN": {"vacuum_step_hafnia_less_silica_eV": 0.628, "slab_gap_eV": 3.37, "highest_filled_state_shares": {"O": 0.96, "Si": 0.0, "Hf": 0.04, "Ca": 0.0, "Al": 0.0}, "lowest_empty_state_shares": {"O": 0.7, "Si": 0.14, "Hf": 0.11, "Ca": 0.04, "Al": 0.02}, "threshold_shift_V": -1.287, "largest_force_left_eV_per_angstrom": 0.065, "dopants": {"Al": {"effective_coordination_number": 3.88, "oxygen_bond_angstrom": 1.753, "share_of_its_oxygens_on_Si": 0.38, "share_of_its_oxygens_on_Hf": 0.62}, "Ca": {"effective_coordination_number": 4.87, "oxygen_bond_angstrom": 2.369, "share_of_its_oxygens_on_Si": 0.58, "share_of_its_oxygens_on_Hf": 0.75}}, "Si_O_Si_bridges": 43, "oxygens_on_one_Si": 10, "O_O_bonds": 0}, "structure_from_the_learned_potentials": {"cell_angstrom": [10.5, 10.5, 27.0], "elements": "O O Si O O Si O O O O Si Si O Si O O Si Si Si O Si O O O Si Si O O O O Si Si O O O O Si O O O O O Si O Si Si O Si O O O O Si O O O O O O O O Si O Si Si Si O O Si O O O O O Hf O O O O O O Hf Hf Hf Hf O Hf Hf O O O O O O O Hf O Hf O O O O O O Hf O Hf Hf O O Hf O Hf O O O O O Hf Hf Hf O O Hf O O O Hf O O O Hf Hf O O Hf O O O O Hf Hf O O O Ca Al Ca O O Al O O", "tags": "100111001101111001110010100101000110100000010100001100010110011111110101211221212111122111112222212112211222112221221111111122221112212212112222111111111", "positions_angstrom": [[2.668, 7.908, 10.053], [4.109, 6.675, 7.167], [1.584, 4.051, 7.691], [8.918, 10.053, 12.22], [6.624, 5.169, 11.253], [1.083, 4.758, 10.661], [2.352, 7.379, 5.414], [8.678, 5.124, 7.308], [2.113, 10.429, 9.419], [8.762, 3.591, 9.413], [1.629, 8.667, 6.135], [10.446, 7.431, 11.299], [1.121, 7.524, 12.416], [1.589, 8.876, 9.316], [6.727, 0.573, 11.332], [1.655, 8.47, 7.761], [7.398, 9.168, 8.224], [2.105, 6.343, 12.96], [8.21, 0.11, 10.863], [3.184, 2.817, 12.614], [3.836, 0.393, 5.992], [2.869, 3.189, 7.223], [2.003, 9.681, 14.241], [0.127, 3.354, 7.526], [4.182, 8.308, 10.449], [7.943, 5.652, 5.944], [7.91, 9.407, 5.124], [0.205, 8.578, 10.143], [6.96, 10.434, 7.303], [3.507, 7.011, 13.439], [5.672, 6.67, 7.587], [6.789, 10.482, 5.683], [5.194, 10.15, 5.442], [4.583, 9.58, 9.512], [1.468, 5.568, 14.228], [5.534, 3.272, 6.349], [8.447, 8.739, 13.112], [0.074, 8.82, 5.647], [6.182, 8.06, 8.283], [6.534, 6.389, 6.256], [7.602, 4.289, 5.071], [2.514, 9.981, 5.74], [3.943, 3.288, 5.993], [3.994, 1.597, 10.26], [9.007, 8.393, 5.849], [6.172, 1.094, 12.754], [3.984, 0.674, 7.598], [2.973, 6.073, 6.161], [8.116, 2.613, 6.974], [3.692, 1.853, 5.238], [0.325, 3.374, 11.079], [1.793, 4.432, 9.261], [9.042, 3.619, 7.822], [3.614, 4.779, 5.339], [7.008, 1.477, 5.038], [4.947, 6.851, 10.48], [8.846, 6.849, 5.297], [10.483, 5.967, 10.587], [8.464, 3.078, 12.065], [8.65, 8.45, 7.448], [5.913, 5.393, 8.555], [3.677, 0.391, 9.174], [9.226, 1.261, 10.365], [9.33, 2.844, 10.734], [4.186, 2.794, 11.358], [5.48, 5.338, 10.123], [9.046, 7.55, 12.143], [4.431, 4.142, 10.474], [7.038, 2.917, 5.808], [7.908, 9.546, 9.697], [1.665, 5.462, 6.912], [5.688, 2.652, 12.236], [0.421, 5.958, 21.955], [6.47, 3.682, 17.131], [0.163, 3.292, 16.891], [8.061, 7.699, 19.947], [5.341, 0.704, 20.142], [6.987, 4.88, 13.904], [8.105, 2.448, 21.901], [1.576, 2.112, 17.638], [0.416, 2.458, 21.96], [3.764, 9.149, 13.759], [8.994, 8.513, 16.572], [7.45, 5.066, 15.867], [1.683, 6.247, 16.1], [0.414, 9.461, 21.962], [6.813, 4.199, 21.528], [4.95, 7.806, 17.208], [2.17, 9.966, 17.336], [4.804, 9.036, 15.433], [3.159, 7.437, 16.414], [4.373, 6.1, 18.339], [8.061, 4.197, 19.943], [8.105, 9.444, 21.907], [5.34, 4.204, 20.138], [1.563, 7.709, 21.533], [0.09, 0.706, 20.144], [0.569, 0.434, 18.05], [2.811, 7.715, 19.946], [0.656, 5.106, 17.309], [5.775, 0.964, 16.772], [8.061, 0.696, 19.948], [5.34, 7.707, 20.14], [4.237, 2.575, 18.29], [2.648, 2.948, 14.624], [0.088, 7.709, 20.146], [4.225, 2.454, 20.428], [6.812, 7.699, 21.531], [4.982, 0.344, 13.528], [0.522, 7.887, 16.093], [1.561, 0.709, 21.536], [8.11, 5.943, 21.902], [9.476, 2.453, 20.43], [3.386, 1.484, 15.589], [5.664, 2.452, 21.955], [2.856, 9.46, 21.906], [0.731, 2.778, 14.989], [8.158, 0.538, 16.269], [4.604, 4.396, 17.438], [7.595, 1.975, 17.436], [6.487, 10.229, 15.364], [2.189, 5.25, 11.745], [3.201, 4.371, 15.968], [3.787, 0.804, 17.471], [2.812, 4.207, 19.942], [2.862, 5.959, 21.897], [2.859, 2.462, 21.904], [9.478, 5.953, 20.429], [0.087, 0.083, 16.109], [4.519, 9.492, 18.236], [8.626, 6.533, 16.385], [9.474, 9.456, 20.433], [6.81, 0.699, 21.533], [7.27, 1.179, 13.917], [5.668, 5.952, 21.952], [4.228, 5.956, 20.424], [5.719, 5.977, 16.233], [0.09, 4.204, 20.144], [8.689, 3.299, 16.137], [9.644, 9.434, 18.285], [1.566, 4.206, 21.531], [4.224, 9.456, 20.431], [5.663, 9.452, 21.959], [2.811, 0.713, 19.949], [6.951, 8.671, 16.652], [5.783, 6.738, 12.913], [7.052, 3.96, 12.44], [9.516, 1.098, 14.428], [9.041, 9.082, 14.569], [6.873, 8.591, 13.378], [1.387, 9.418, 15.834], [4.406, 8.851, 11.913], [9.523, 2.13, 18.24]]}, "structure_after_r2SCAN": {"cell_angstrom": [10.5, 10.5, 27.0], "elements": "O O Si O O Si O O O O Si Si O Si O O Si Si Si O Si O O O Si Si O O O O Si Si O O O O Si O O O O O Si O Si Si O Si O O O O Si O O O O O O O O Si O Si Si Si O O Si O O O O O Hf O O O O O O Hf Hf Hf Hf O Hf Hf O O O O O O O Hf O Hf O O O O O O Hf O Hf Hf O O Hf O Hf O O O O O Hf Hf Hf O O Hf O O O Hf O O O Hf Hf O O Hf O O O O Hf Hf O O O Ca Al Ca O O Al O O", "tags": "100111001101111001110010100101000110100000010100001100010110011111110101211221212111122111112222212112211222112221221111111122221112212212112222111111111", "positions_angstrom": [[2.644, 7.878, 10.041], [4.109, 6.675, 7.167], [1.584, 4.051, 7.691], [8.938, 10.001, 12.173], [6.602, 5.17, 11.266], [1.09, 4.724, 10.632], [2.352, 7.379, 5.414], [8.678, 5.124, 7.308], [2.105, 10.413, 9.426], [8.75, 3.568, 9.4], [1.629, 8.667, 6.135], [10.41, 7.369, 11.218], [1.046, 7.45, 12.364], [1.579, 8.861, 9.319], [6.753, 0.586, 11.26], [1.655, 8.47, 7.761], [7.398, 9.168, 8.224], [2.073, 6.313, 12.917], [8.236, 0.095, 10.838], [3.175, 2.77, 12.539], [3.836, 0.393, 5.992], [2.869, 3.189, 7.223], [1.899, 9.544, 14.128], [0.127, 3.354, 7.526], [4.164, 8.276, 10.42], [7.943, 5.652, 5.944], [7.91, 9.407, 5.124], [0.181, 8.548, 10.096], [6.96, 10.434, 7.303], [3.477, 7.002, 13.326], [5.672, 6.67, 7.587], [6.789, 10.482, 5.683], [5.194, 10.15, 5.442], [4.556, 9.529, 9.447], [1.459, 5.528, 14.183], [5.534, 3.272, 6.349], [8.458, 8.657, 13.018], [0.074, 8.82, 5.647], [6.182, 8.06, 8.283], [6.534, 6.389, 6.256], [7.602, 4.289, 5.071], [2.514, 9.981, 5.74], [3.943, 3.288, 5.993], [4.022, 1.562, 10.226], [9.007, 8.393, 5.849], [6.177, 1.072, 12.69], [3.984, 0.674, 7.598], [2.973, 6.073, 6.161], [8.116, 2.613, 6.974], [3.692, 1.853, 5.238], [0.342, 3.332, 11.026], [1.826, 4.404, 9.245], [9.042, 3.619, 7.822], [3.614, 4.779, 5.339], [7.008, 1.477, 5.038], [4.919, 6.832, 10.445], [8.846, 6.849, 5.297], [10.483, 5.916, 10.487], [8.471, 3.055, 12.02], [8.65, 8.45, 7.448], [5.913, 5.393, 8.555], [3.672, 0.358, 9.167], [9.263, 1.232, 10.327], [9.344, 2.812, 10.708], [4.201, 2.771, 11.313], [5.474, 5.335, 10.128], [8.984, 7.481, 12.0], [4.438, 4.115, 10.429], [7.038, 2.917, 5.808], [7.927, 9.528, 9.679], [1.665, 5.462, 6.912], [5.697, 2.639, 12.192], [0.239, 5.832, 21.774], [6.462, 3.518, 17.07], [0.102, 3.164, 16.775], [7.88, 7.573, 19.765], [5.159, 0.578, 19.96], [7.009, 4.812, 13.88], [7.924, 2.322, 21.72], [1.524, 1.989, 17.461], [0.234, 2.332, 21.779], [3.697, 9.154, 13.67], [8.974, 8.36, 16.489], [7.458, 4.895, 15.846], [1.698, 6.133, 16.07], [0.232, 9.335, 21.78], [6.632, 4.073, 21.347], [4.921, 7.666, 17.074], [2.157, 9.831, 17.209], [4.821, 8.872, 15.249], [3.129, 7.413, 16.224], [4.19, 5.974, 18.146], [7.88, 4.071, 19.762], [7.924, 9.318, 21.726], [5.159, 4.078, 19.957], [1.382, 7.583, 21.351], [-0.091, 0.58, 19.963], [0.571, 0.311, 17.952], [2.63, 7.589, 19.764], [0.648, 4.946, 17.213], [5.749, 0.809, 16.593], [7.88, 0.57, 19.767], [5.159, 7.581, 19.959], [4.146, 2.421, 18.115], [2.624, 2.82, 14.538], [-0.093, 7.583, 19.964], [4.044, 2.329, 20.246], [6.63, 7.574, 21.35], [4.977, 0.316, 13.425], [0.486, 7.726, 16.044], [1.38, 0.583, 21.354], [7.929, 5.817, 21.72], [9.295, 2.327, 20.248], [3.339, 1.285, 15.402], [5.483, 2.326, 21.774], [2.675, 9.334, 21.724], [0.708, 2.681, 14.867], [8.145, 0.322, 16.147], [4.598, 4.247, 17.351], [7.551, 1.767, 17.301], [6.502, 10.059, 15.198], [2.184, 5.212, 11.711], [3.24, 4.228, 15.831], [3.778, 0.649, 17.288], [2.63, 4.081, 19.761], [2.68, 5.833, 21.715], [2.677, 2.336, 21.723], [9.297, 5.827, 20.248], [0.073, -0.06, 16.023], [4.487, 9.353, 18.062], [8.604, 6.357, 16.407], [9.293, 9.33, 20.252], [6.628, 0.573, 21.351], [7.288, 1.108, 13.834], [5.486, 5.827, 21.771], [4.047, 5.83, 20.242], [5.708, 5.821, 16.14], [-0.091, 4.078, 19.963], [8.644, 3.097, 15.97], [9.583, 9.324, 18.148], [1.384, 4.08, 21.349], [4.043, 9.33, 20.25], [5.482, 9.326, 21.778], [2.63, 0.587, 19.768], [6.919, 8.496, 16.486], [5.757, 6.66, 13.116], [7.064, 3.934, 12.404], [9.536, 0.999, 14.378], [9.085, 8.883, 14.468], [6.877, 8.577, 13.292], [1.35, 9.251, 15.741], [4.387, 8.88, 11.848], [9.459, 1.983, 18.089]]}, "run_times": ["melt and quench of 2 cells with the learned potential PET-MAD, 64 runs (153 atoms): 3,004 to 7,152 s each on 4 vCPUs (AMD EPYC).", "r²SCAN relaxation, 128 runs (153 atoms): 80 to 699 s each on 16 vCPUs (AMD EPYC, Intel Xeon).", "HSE06 single point, 4 runs (153 atoms): 375 to 753 s each on 16 vCPUs (AMD EPYC, Intel Xeon)."]}